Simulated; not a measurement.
{"formula": "Cs2IrCl6", "space_group": "Fm-3m", "property": "relaxed structure and formation energy", "method": {"name": "r²SCAN+rVV10", "program": "Our DFT code, and our DFT code for spin–orbit coupling, in r²SCAN's locally collinear form", "known_error": "On compounds with a large volume per atom in our tests, it missed measured formation enthalpies by 0.06 eV per atom and volumes by 1.7% on average. Its competing phases and elements may have used one too. Put on one zero, their energies agreed within 0.13 meV per atom in nine of ten, but about one magnetic run in fifty ended in another state."}, "notes": ["A learned potential took the relaxation's first steps, and DFT finished it. No distortion of lower symmetry was looked for, except any that an order of spins or orbitals brings, so the crystal may be unstable against one.", "The values with spin–orbit coupling rest on a further run, with no atom moved and the spins started along c. All the others leave it out. In our tests on six compounds, our DFT code and VASP differed by 0.01 eV per atom on average in the coupling's effect on the formation energy.", "The hull is built from a list of measured and predicted phases of these elements, in the same method. Most of those were relaxed by a learned potential and then loosely by DFT, which in a few left the potential's cell as it was.", "In our tests the cohesive energies of 22 transition metals missed by 0.4 eV per atom on average, and a compound carries its elements' errors in proportion.", "The formation energy is relative to bcc Cs, fcc Ir and Cl₂ molecules.", "Our list of phases has no other structure of this formula, so none was compared.", "Its two gaps alone don't show whether spin–orbit coupling has inverted the bands.", "Without a U, the gap in r²SCAN+rVV10 of a compound with moments on an open d shell can be several times too narrow.", "The magnetic orders were compared without spin–orbit coupling, which is strong on Ir, and can change which is lowest.", "r²SCAN+rVV10 can choose the wrong magnetic order, or give one to a crystal that really has none."], "caution": "Some of these results are doubtful; see the notes after them.", "values": {"formation_energy_eV_per_atom": -1.555, "energy_above_hull_meV_per_atom": 0, "cohesive_energy_eV_per_atom": 3.45, "band_gap_eV": 0.12, "gap_is_direct": false, "least_direct_gap_eV": 0.28, "density_g_per_cm3": 4.31, "volume_Å3_per_atom": 28.71, "magnetic_order": "ferromagnetic", "kind_of_order_is_decided_in_this_method": false, "net_moment_μB_per_formula_unit": 1.0, "formation_energy_with_spin_orbit_eV_per_atom": -1.585, "band_gap_with_spin_orbit_eV": 0.36, "dimensions_of_bonding": 3, "is_polar": false, "nearest_neighbours_Å": {"Ir–Cl": 2.34, "Cs–Cl": 3.58}, "neighbours": {"Cs": "12 Cl at 3.58 Å [CsCl₁₂ cuboctahedron]", "Ir": "6 Cl at 2.34 Å [IrCl₆ octahedron]", "Cl": "1 Ir at 2.34 Å and 4 Cs at 3.58 Å"}, "lowest_mixture_of_other_formulas": [{"formula": "Cs3IrCl6", "space_group": "C2/c", "share_of_atoms": 0.556, "formation_energy_eV_per_atom": -1.762, "structure_is_by_analogy": true}, {"formula": "CsIrCl6", "space_group": "R-3m", "share_of_atoms": 0.444, "formation_energy_eV_per_atom": -1.062, "structure_is_from": "OQMD"}], "energy_above_that_mixture_meV_per_atom": -104}, "structure": {"cell": {"a": 10.111}, "sites": [["Cs", "8c", 0.25, 0.25, 0.25], ["Ir", "4a", 0, 0, 0], ["Cl", "24e", 0.231, 0, 0]], "relaxed_in": "r²SCAN+rVV10", "before_relaxation": {"source": "a calculated one from the Materials Project", "space_group": "Fm-3m", "cell": {"a": 10.297}, "sites": [["Cs", "8c", 0.25, 0.25, 0.25], ["Ir", "4a", 0, 0, 0], ["Cl", "24e", 0.2271, 0, 0]]}}, "notes_on_the_results": {"notes": ["Opposed spins lay about as low or lower in the rougher runs, and that order may not have been relaxed in the structure by which parallel spins then gained, so the kind of order isn't decided.", "The relaxed crystal is itself among the listed phases, one from the Materials Project, and the Materials Project or the COD lists a sample in its space group.", "A distortion to a lower symmetry strains the crystal by up to 0.3%, which is averaged out in the structure that is given.", "The band gap is indirect, from X to L. Both edges of the gap belong to the minority spin. The least direct gap within one spin lies at L.", "Spin–orbit coupling takes its largest spin moment from 0.56 to 0.14 μB.", "The two runs' gaps are 0.36 eV with the coupling and 0.14 eV without it. The gap with the coupling is given as it stands, so its difference from the ground state's own gap includes the change of PAW data.", "With spin–orbit coupling, Ir's spin density can point many ways within each atom, and r²SCAN has no unique form for that. The run with it takes the locally collinear form, which follows the spin's direction at each point. The gap and Ir's spin can depend strongly on that choice, and on the code. The projected form, which is our DFT code's default and takes only the spin along one axis, tends to give narrower gaps, and the multicollinear form wider ones. None is known to be the most accurate. We haven't tested this form's energies or densities of states against another code."]}, "run_times": {"relaxation_and_ground_state": ["Our DFT code, r²SCAN+rVV10 single point, 12 runs (9 atoms): from 6 s (5×5×5 k-mesh, light settings) to 20 s (4×4×4 k-mesh, spin-polarised, light settings) on 4 vCPUs, summing to 2.4 min.", "Our DFT code, r²SCAN+rVV10 single point, 7 runs (18 atoms, spin-polarised): from 7 s (64 k-points, light settings) to 19 s (81 k-points) on 16 vCPUs (AMD EPYC), summing to 78 s.", "Our DFT code, r²SCAN+rVV10 relaxation, 6 runs (spin-polarised): from 7 s (9 atoms, 5×5×5 k-mesh, 5 steps) to 15 s (18 atoms, 72 k-points, 5 steps) on 16 vCPUs (AMD EPYC), summing to 64 s.", "Our DFT code, r²SCAN+rVV10 single point with band energies, 2 runs (9 atoms, 196 k-points, spin-polarised): 9 s (bands at 27 k-points) and 14 s (bands at 62 k-points) on 16 vCPUs (AMD EPYC).", "Our DFT code, r²SCAN+rVV10 single point with band energies (9 atoms, 4×4×4 k-mesh, bands at 12 k-points, spin-polarised): 16 s on 16 vCPUs (Intel Xeon).", "Our DFT code, r²SCAN+rVV10+SOC single point with band energies (9 atoms, 4×4×4 k-mesh, bands at 12 k-points, with a search for the band edges over many further k-points): 36 s on 16 vCPUs (Intel Xeon).", "Together these used 67 vCPU-minutes."]}}